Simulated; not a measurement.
{"formula": "Ti12NiZn3", "space_group": "P4/mmm", "property": "relaxed structure and formation energy", "method": {"name": "r²SCAN", "program": "dft", "known_error": "On magnetic metals in our tests, it missed measured formation enthalpies by 0.08 eV per atom and volumes by 2% on average. Its competing phases and elements may have used any of our builds. Put on one zero, their energies agreed within 0.13 meV per atom in nine of ten, but about one magnetic run in fifty ended in another state."}, "notes": ["A learned potential took the relaxation's first steps, and DFT finished it. No distortion of lower symmetry was looked for, except any that an order of spins or orbitals brings, so the crystal may be unstable against one.", "The hull is built from a list of measured and predicted phases of these elements, in the same method. Most of those were relaxed by a learned potential and then loosely by DFT, which in a few left the potential's cell as it was.", "In our tests the cohesive energies of 22 transition metals missed by 0.4 eV per atom on average, and a compound carries its elements' errors in proportion.", "The states at the Fermi level are averaged over about 0.1 eV.", "A label such as Ti1 counts that element's sites, in the structure's order.", "The formation energy is relative to ω-Ti (lower in r²SCAN than its usual form), ferromagnetic fcc Ni and hcp Zn.", "Our list of phases has no other structure of this formula, so none was compared.", "r²SCAN can give a metal moments that are too large, or that the real one lacks, and can choose the wrong order."], "caution": "Some of these results are doubtful; see the notes after them.", "structure": {"cell": {"a": 4.007, "c": 15.78}, "sites": [["Ti", "1a", 0, 0, 0], ["Ti", "1b", 0, 0, 0.5], ["Ti", "2g", 0, 0, 0.2463], ["Ti", "4i", 0, 0.5, 0.1191], ["Ti", "4i", 0, 0.5, 0.3737], ["Ni", "1c", 0.5, 0.5, 0], ["Zn", "1d", 0.5, 0.5, 0.5], ["Zn", "2h", 0.5, 0.5, 0.2468]], "relaxed_in": "r²SCAN", "before_relaxation": {"source": "a calculated one from the Alexandria database", "space_group": "P4/mmm", "cell": {"a": 4.006, "c": 15.95}, "sites": [["Ti", "1a", 0, 0, 0], ["Ti", "1b", 0, 0, 0.5], ["Ti", "2g", 0, 0, 0.2463], ["Ti", "4i", 0, 0.5, 0.1205], ["Ti", "4i", 0, 0.5, 0.3739], ["Ni", "1c", 0.5, 0.5, 0], ["Zn", "1d", 0.5, 0.5, 0.5], ["Zn", "2h", 0.5, 0.5, 0.2473]]}}, "values": {"formation_energy_eV_per_atom": -0.091, "energy_above_hull_meV_per_atom": 65, "cohesive_energy_eV_per_atom": 4.17, "band_gap_eV": 0.0, "states_at_fermi_level_per_eV_per_atom": 0.98, "unenhanced_sommerfeld_coefficient_mJ_per_K2_per_mol_of_atoms": 2.3, "density_g_per_cm3": 5.44, "volume_Å3_per_atom": 15.83, "magnetic_order": "ferrimagnetic", "kind_of_order_is_decided_in_this_method": false, "net_moment_μB_per_formula_unit": 2.29, "dimensions_of_bonding": 3, "is_polar": false, "nearest_neighbours_Å": {"Ti–Ni": 2.75, "Ti–Ti": 2.75, "Ti–Zn": 2.83}, "neighbours": {"Ti1": "8 Ti at 2.75 Å and 4 Ni at 2.83 Å [cuboctahedron]", "Ti2, Ti3 and Ti5": "8 Ti at 2.83 to 2.84 Å and 4 Zn at 2.83 Å [cuboctahedron]", "Ti4": "8 Ti (2 at 2.75, 4 at 2.83 and 2 at 2.84 Å), 2 Ni at 2.75 Å and 2 Zn at 2.84 Å [cuboctahedron]", "Ni": "12 Ti (8 at 2.75 and 4 at 2.83 Å) [cuboctahedron]", "Zn1 and Zn2": "12 Ti at 2.83 to 2.84 Å [cuboctahedron]"}, "shortest_distances_of_other_pairs_Å": {"Ni–Zn": 3.89, "Zn–Zn": 4.0}, "lowest_mixture_of_other_formulas": [{"formula": "Ti8NiZn3", "space_group": "P4/mmm", "share_of_atoms": 0.75, "formation_energy_eV_per_atom": -0.208, "structure_is_by_analogy": true}, {"formula": "Ti", "share_of_atoms": 0.25}], "energy_above_that_mixture_meV_per_atom": 65}, "notes_on_the_results": {"notes": ["The magnetic order is undecided, since the lowest states are too close to rank with confidence."]}, "run_times": {"relaxation_and_ground_state": ["The learned potential PET-OMat, first guess at the structure, which DFT may not use (16 atoms): 7 s on 4 vCPUs (AMD EPYC).", "r²SCAN single point, 3 runs (16 atoms): from 27 s (243 k-points, light settings) to 78 s (32 k-points, spin-polarised) on 4 vCPUs (Intel Xeon), summing to 2.4 min.", "r²SCAN single point, 26 runs (spin-polarised): from 16 s (16 atoms, 243 k-points, light settings) to 3.0 min (32 atoms, 100 k-points, light settings) on 16 vCPUs (Intel Xeon), summing to 30 min.", "r²SCAN relaxation, 3 runs (spin-polarised, 5 steps): from 25 s (16 atoms, 196 k-points) to 11 min (32 atoms, 576 k-points) on 16 vCPUs, summing to 13 min.", "r²SCAN single point, 3 runs (32 atoms, 100 k-points, spin-polarised, light settings): 3.5 to 6.7 min each on 16 vCPUs (Intel Xeon), summing to 14 min.", "r²SCAN single point with band energies (16 atoms, 1,152 k-points, bands at 103 k-points, spin-polarised): 3.0 min on 16 vCPUs (Intel Xeon).", "Together these used 16 vCPU-hours."]}}